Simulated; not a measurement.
{"formula": "HfTiZn6", "space_group": "P-6m2", "property": "plasma frequency and Fermi velocity", "method": {"name": "r²SCAN", "program": "The DFT code and BoltzTraP2 26.3.1", "known_error": "In our tests on 28 metals, its plasma frequencies missed the measured ones by 13% in the median and were mostly too high, most of all in the magnets Fe and FeSn, at 1.7 and 2.6 times the measured."}, "notes": ["BoltzTraP2 interpolated the bands from 152 irreducible k-points. The sums over the Fermi surface are at 300 K, without spin–orbit coupling. The plasma frequency is Drude's, unscreened. All electrons are taken to have one mean free path λ, which isn't calculated. Correlations that make electrons heavier are left out."], "structure": {"cell": {"a": 5.683, "c": 4.315}, "sites": [["Hf", "1a", 0, 0, 0], ["Ti", "1d", "1/3", "2/3", 0.5], ["Zn", "3j", 0.5022, 0.4978, 0], ["Zn", "3k", 0.8251, 0.1749, 0.5]], "relaxed_in": "r²SCAN", "starting_structure": "a calculated one from the Alexandria database"}, "values": {"plasma_frequency_eV": 4.03, "rms_fermi_velocity_1e5_m_per_s": 4.25, "resistivity_times_mean_free_path_1e-16_ohm_m2": 14.6, "lowest_plasma_frequency_eV": 3.88, "highest_plasma_frequency_eV": 4.11, "resistivity_times_mean_free_path_along_best_axis_1e-16_ohm_m2": 14.5, "resistivity_times_mean_free_path_along_worst_axis_1e-16_ohm_m2": 14.7}, "ground_state": {"method": "r²SCAN", "program": "dft", "energy_above_hull_meV_per_atom": 28, "magnetic_order": "none"}, "notes_on_the_results": {"notes": ["The plasma frequency is 4.11 eV in the ab plane and 3.88 along c, with a root mean square of 4.03. On their own k-mesh, these sums have 0.52 states per eV and atom at the Fermi level.", "The resistivity times λ is 14.5 × 10⁻¹⁶ Ω m² in the ab plane and 14.7 along c, with a harmonic mean of 14.6."]}, "run_times": {"this_property": ["r²SCAN single point with band energies, 2 runs (8 atoms, 441 k-points): 16 s (bands at 60 k-points) and 26 s (bands at 152 k-points) on 4 vCPUs (AMD EPYC).", "r²SCAN single point with band energies (8 atoms, 441 k-points, bands at 320 k-points): 15 s on 16 vCPUs (AMD EPYC).", "BoltzTraP2, band interpolation and Boltzmann transport, 2 runs (8 atoms, 5 bands): 5 s (60 irreducible k-points) and 5 s (152 irreducible k-points) on 4 vCPUs (AMD EPYC).", "Together these used 7.5 vCPU-minutes."]}}